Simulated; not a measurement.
{"formula": "C22H12MnO8", "space_group": "P-1", "property": "orbital make-up of the electronic states", "method": {"name": "r²SCAN+rVV10, with Löwdin's projections of the states", "program": "our DFT code", "known_error": "In our tests on 61 crystals, our DFT code and VASP agreed within 0.05 eV on a centre and 1 point on a share nine times in ten, but another choice of orbitals often changes a share by 10 to 60% of itself, and typically moves a centre by 0.1 eV, or by 0.3 for an early metal's d and 0.7 for a metal's p."}, "notes": ["Our DFT code projects the states on free atoms' orbitals, made orthogonal by Löwdin's method, and our own script averages over energy, so counts and shares are approximate.", "A shell's centre is the mean energy of the middle 80% of its filled states, over all its element's atoms, and its marks are the means around their 10% and 90% points. Its count includes its share of the bonds, so a formally empty shell has one too.", "Energies are from the valence-band top, and states are counted down to −12 eV. A shell may have gaps between its marks, so its centre is a mean and needn't be a level. Weight in a distant band can pull a mark far out, and the centre too.", "The shares of the highest filled and the lowest empty state are means over any states that are degenerate with them. Those within 0.3 eV can differ, since a flatter band nearby can outweigh that state.", "The rest of the states lies in shells that aren't named, such as most elements' outer s, or in no orbital, as between the atoms. Most metals' empty p shells aren't projected on, so their neighbours' counts and shares take in part of that weight.", "The remaining notes are on the crystal's structure and ground state.", "Without a U, the gap in r²SCAN+rVV10 of a compound with moments on an open d shell can be several times too narrow.", "r²SCAN+rVV10 can choose the wrong magnetic order, or give one to a crystal that really has none."], "caution": "Some of these results are doubtful; see the notes after them.", "values": {"filled_shells": {"Mn 3d": {"electrons_per_atom": 5.2, "centre_eV": -1.57, "lower_mark_eV": -4.7, "upper_mark_eV": -0.1}, "H 1s": {"electrons_per_atom": 0.6, "centre_eV": -6.7, "lower_mark_eV": -10.7, "upper_mark_eV": -3.8}, "C 2p": {"electrons_per_atom": 2.5, "centre_eV": -5.58, "lower_mark_eV": -9.8, "upper_mark_eV": -1.8}, "O 2p": {"electrons_per_atom": 4.6, "centre_eV": -4.93, "lower_mark_eV": -8.9, "upper_mark_eV": -2.1}}, "shares_within_0.3_eV_of_the_valence_band_top_percent": {"Mn 3d": 62, "O 2p": 25, "C 2p": 7, "the rest": 5}, "shares_within_0.3_eV_of_the_conduction_band_bottom_percent": {"C 2p": 82, "O 2p": 13, "Mn 3d": 1, "the rest": 4}, "shares_of_the_highest_filled_state_percent": {"Mn 3d": 62, "O 2p": 25, "C 2p": 8, "the rest": 5}, "shares_of_the_lowest_empty_state_percent": {"C 2p": 82, "O 2p": 13, "Mn 3d": 1, "the rest": 3}}, "structure": {"cell": {"a": 4.599, "b": 9.6, "c": 9.86, "alpha": 76.11, "beta": 80.51, "gamma": 79.32}, "sites": [["Mn", "1a", 0, 0, 0], ["H", "2i", 0.0697, 0.8255, 0.7488], ["H", "2i", 0.1698, 0.6371, 0.3081], ["H", "2i", 0.2987, 0.5943, 0.8848], ["H", "2i", 0.319, 0.2012, 0.6223], ["H", "2i", 0.4038, 0.4039, 0.4457], ["H", "2i", 0.4856, 0.2357, 1.0117], ["C", "2i", 0.0105, 0.7254, 0.7373], ["C", "2i", 0.0749, 0.4643, 0.7983], ["C", "2i", 0.1183, 0.5347, 0.2975], ["C", "2i", 0.1432, 0.5952, 0.813], ["C", "2i", 0.1985, 0.3259, 0.8856], ["C", "2i", 0.1925, 0.2718, 0.355], ["C", "2i", 0.2475, 0.4042, 0.3744], ["C", "2i", 0.3493, 0.1328, 0.4278], ["C", "2i", 0.4042, 0.1144, 0.5667], ["C", "2i", 0.4269, 0.0273, 0.2086], ["C", "2i", 0.4496, 0.0151, 0.3614], ["O", "2i", 0.1009, 0.2119, 0.8951], ["O", "2i", 0.2387, 0.9661, 0.1776], ["O", "2i", 0.3882, 0.9015, 0.8801], ["O", "2i", 0.4171, 0.3337, 0.9519]], "relaxed_in": "r²SCAN+rVV10", "starting_structure": "a measured one from the Crystallography Open Database"}, "ground_state": {"method": "r²SCAN+rVV10", "program": "our DFT code", "energy_above_hull_meV_per_atom": 188, "magnetic_order": "antiferromagnetic"}, "notes_on_the_results": {"notes": ["What a shell has below the lowest energy that is counted, as in the 2s bands of N, O and F, is left out, so its count can be short. That limit may run through a band here, so the marks and centres of H 1s may depend on it.", "The remaining notes are on the crystal's structure and ground state.", "Its volume ends 9% smaller than in the measured structure from which it began."]}, "run_times": {"this_property": ["Our DFT code, r²SCAN+rVV10 single point with density of states (86 atoms, 3×3×3 k-mesh, 252-point k-mesh for the density of states, spin-polarised): 5.7 min on 16 vCPUs (AMD EPYC)."]}}